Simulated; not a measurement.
{"formula": "Ag2Au6Ge", "space_group": "Cmmm", "property": "electric field gradients and quadrupole couplings", "method": {"name": "r²SCAN", "program": "dft", "known_error": "These runs use's own PAW data, which differ from the ground state's."}, "notes": ["The gradients are for atoms at rest. Vzz is the tensor's principal value of largest size. A coupling is the size of eQVzz/h, for the isotope's tabulated quadrupole moment Q (Stone, IAEA, INDC(NDS)-0833, 2021). A site's number counts its element's sites in the structure's order.", "Spin–orbit coupling is left out, which can move the gradients at and beside Au. In our tests it moved some heavy elements' by next to nothing, and Bi's in Bi₂Se₃ by over half."], "caution": "Some of these results are doubtful; see the notes after them.", "structure": {"cell": {"a": 8.004, "b": 14.16, "c": 2.842}, "sites": [["Ag", "4i", 0, 0.1843, 0], ["Au", "4g", 0.1713, 0, 0], ["Au", "8q", 0.1799, 0.3393, 0.5], ["Ge", "2c", 0.5, 0, 0.5]], "relaxed_in": "r²SCAN", "starting_structure": "a calculated one from the Alexandria database"}, "values": {"sites": {"Ag": {"Vzz_1e21_V_per_m2": 2.06, "asymmetry": 0.96}, "Au1": {"Vzz_1e21_V_per_m2": 4.45, "asymmetry": 0.02, "Vzz_axis": "along a (towards a neighbouring Au)", "isotope": "197Au", "quadrupole_coupling_size_MHz": 58.8, "highest_NQR_line_MHz": 29.4}, "Au2": {"Vzz_1e21_V_per_m2": 2.47, "asymmetry": 0.91, "Vzz_axis": "at 16° to its shortest bond (to Ge)", "isotope": "197Au", "quadrupole_coupling_size_MHz": 32.6, "highest_NQR_line_MHz": 18.4}, "Ge": {"Vzz_1e21_V_per_m2": -4.45, "asymmetry": 0.74, "isotope": "73Ge", "quadrupole_coupling_size_MHz": 21.1, "highest_NQR_line_MHz": 3.36}}}, "ground_state": {"method": "r²SCAN", "program": "dft", "energy_above_hull_meV_per_atom": 87, "magnetic_order": "none"}, "notes_on_the_results": {"notes": ["At Au1, a coarser mesh of k-points changes the gradient by 10%.", "At Au2, a coarser mesh of k-points changes the gradient by 10%.", "By Löwdin's projections in the DFT code, Au1's d orbitals hold 9.75 electrons, and dxy + dx²−y² − (dxz + dyz)/2 − dz² is +0.02, with z along the axis of Vzz; Au2's d orbitals hold 9.75 electrons, and dxy + dx²−y² − (dxz + dyz)/2 − dz² is +0.05, with z along the axis of Vzz. These counts move charge from anions to cations, so they compare only between sites with like neighbours, and to about 0.03 electron. A positive imbalance makes Vzz more positive, but uneven p orbitals, which aren't counted, often outweigh it.", "The gradient at Au1 and Au2 is less sure than the known error says. Those of linear gold(I) were 11 to 38% too small, and those of square-planar gold(III) up to 1.9 mm/s off, most of all where the measured one is near zero.", "At Ag and Ge, a coarser mesh of k-points may change the gradient by up to a quarter, or by 0.04 × 10²¹ V/m² where it is small.", "Where the asymmetry is near 1, Vzz's sign and axis say little.", "The remaining notes are on the crystal's structure and ground state.", "The crystal's relaxation began in space group C2/m with 9 atoms in the primitive cell, and ended within 0.03 Å of the higher symmetry of space group Cmmm."]}, "run_times": {"this_property": ["r²SCAN single point with electric field gradients (9 atoms, 2,400 k-points): 1.7 min on 16 vCPUs (Intel Xeon).", "r²SCAN single point with electric field gradients on a coarser k-mesh as a check (9 atoms, 1,152 k-points): 4.8 min on 4 vCPUs (Intel Xeon).", "r²SCAN single point (9 atoms, 560 k-points): 13 s on 16 vCPUs (AMD EPYC).", "Together these used 50 vCPU-minutes."]}}